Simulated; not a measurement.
{"formula": "Ca3ThPu2N6", "space_group": "C2/m", "property": "electric field gradients and quadrupole couplings", "method": {"name": "r²SCAN", "program": "dft", "known_error": "In our tests on 74 crystals, none a known magnet or with a U, 83 quadrupole couplings lay typically 10% from the measured ones, but small ones can be far off, and in four salts with nearly degenerate d orbitals Fe's Mössbauer splittings were mostly 1.6 to 3 times too large."}, "notes": ["The gradients are for atoms at rest. Vzz is the tensor's principal value of largest size. A coupling is the size of eQVzz/h, for the isotope's tabulated quadrupole moment Q (Stone, IAEA, INDC(NDS)-0833, 2021). A site's number counts its element's sites in the structure's order.", "Spin–orbit coupling is left out, which can move the gradients at and beside Th and Pu. In our tests it moved some heavy elements' by next to nothing, and Bi's in Bi₂Se₃ by over half.", "We haven't compared a gradient at Th with measurement, so the known error doesn't cover it.", "The gradients are those of the magnetic state, whose order, uneven filling of the orbitals or slight distortion can give a site a gradient or an asymmetry that the structure's symmetry forbids. Where it makes a site's atoms differ, the largest is given. An NQR line leaves out the hyperfine field of that order, which would split it.", "The remaining notes are on the crystal's structure and ground state.", "A partly filled 5f shell has several states in r²SCAN, and a calculation can end in one that is up to 0.1 eV per atom above the lowest, with another gap and another ranking of the magnetic orders.", "r²SCAN puts the filled 5f levels of plutonium too high and the empty ones too low, so the real gap may be much wider than r²SCAN's.", "r²SCAN can choose the wrong magnetic order, or give one to a crystal that really has none."], "caution": "The crystal's structure or ground state is in some doubt; see the notes after the results.", "values": {"sites": {"Ca1": {"Vzz_1e21_V_per_m2": 1.93, "asymmetry": 0.45, "isotope": "43Ca", "quadrupole_coupling_size_MHz": 1.9, "highest_NQR_line_MHz": 0.4}, "Ca2": {"Vzz_1e21_V_per_m2": -1.44, "asymmetry": 0.67, "isotope": "43Ca", "quadrupole_coupling_size_MHz": 1.42, "highest_NQR_line_MHz": 0.29}, "Th": {"Vzz_1e21_V_per_m2": 33.0, "asymmetry": 0.18, "isotope": "229Th", "quadrupole_coupling_size_MHz": 2479, "highest_NQR_line_MHz": 739}, "Pu": {"Vzz_1e21_V_per_m2": null}, "N1": {"Vzz_1e21_V_per_m2": -1.01, "asymmetry": 0.38, "Vzz_axis": "towards a neighbouring Th", "isotope": "14N", "quadrupole_coupling_size_MHz": 0.501, "highest_NQR_line_MHz": 0.423}, "N2": {"Vzz_1e21_V_per_m2": 0.63, "asymmetry": 0.01, "Vzz_axis": "at 60° to its shortest bond (to Pu)", "isotope": "14N", "quadrupole_coupling_size_MHz": 0.311, "highest_NQR_line_MHz": 0.234}, "N3": {"Vzz_1e21_V_per_m2": 1.83, "asymmetry": 0.51, "Vzz_axis": "at 22° to its shortest bond (to Pu)", "isotope": "14N", "quadrupole_coupling_size_MHz": 0.906, "highest_NQR_line_MHz": 0.794}}}, "structure": {"cell": {"a": 15.427, "b": 3.555, "c": 7.042, "beta": 102.56}, "sites": [["Ca", "2a", 0, 0, 0], ["Ca", "4i", 0.3316, 0, 0.6678], ["Th", "2c", 0, 0, 0.5], ["Pu", "4i", 0.3323, 0, 0.1628], ["N", "4i", 0.1647, 0, 0.6083], ["N", "4i", 0.174, 0, 0.0632], ["N", "4i", 0.4935, 0, 0.2577]], "relaxed_in": "r²SCAN", "starting_structure": "a calculated one from the Alexandria database"}, "ground_state": {"method": "r²SCAN", "program": "dft", "energy_above_hull_meV_per_atom": 13, "magnetic_order": "ferromagnetic", "kind_of_order_is_decided_in_this_method": false}, "notes_on_the_results": {"notes": ["In 10²¹ V/m², Vzz comes out as +33.9 (asymmetry 0.06) at Pu. That isn't given as a value, since the f shell may be partly filled, and this calculation can't be relied on for which of its orbitals are filled.", "By Löwdin's projections, N1's p orbital along the axis of Vzz holds 1.39 electrons, and the two across it 1.37 each on average; N2's p orbital along the axis of Vzz holds 1.36 electrons, and the two across it 1.37 each on average; N3's p orbital along the axis of Vzz holds 1.36 electrons, and the two across it 1.41 each on average. These counts move charge from anions to cations, so they compare only between sites with like neighbours, and to about 0.03 electron. In our tests an imbalance of under 0.2 electron followed the gradient poorly.", "The remaining notes are on the crystal's structure and ground state.", "The ground state's moments on plutonium are the spins alone, without the orbital moments that spin–orbit coupling brings. The real moments on plutonium, and their order, may be quite different, or they may vanish.", "The magnetic order is undecided, since the lowest states are too close to rank with confidence.", "The gap depends on the order: in r²SCAN and on the same k-points, another state, with opposed spins and no net moment, has a gap that is 0.25 eV wider."]}, "run_times": {"this_property": ["r²SCAN single point with electric field gradients (12 atoms, 240 k-points, spin-polarised): 46 s on 16 vCPUs (Intel Xeon).", "r²SCAN single point (12 atoms, 240 k-points, spin-polarised): 48 s on 16 vCPUs (Intel Xeon).", "Together these used 25 vCPU-minutes."]}}